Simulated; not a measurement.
{"formula": "Zr3TaN2", "space_group": "Cmcm", "property": "band gap", "method": {"name": "HSE06, without phonons or spin–orbit coupling, but for the values that name the coupling", "program": "our DFT code", "known_error": "In our tests HSE06 closed several narrow gaps, of up to 0.3 eV, and an optical one of 0.75 eV. A zero can also be false where the real crystal has a lower symmetry."}, "notes": ["The calculation keeps the crystal's symmetry, so it could miss a gap that needs orbitals or charges to order, or atoms to pair."], "structure": {"cell": {"a": 7.669, "b": 7.399, "c": 6.491}, "sites": [["Zr", "4c", 0, 0.2084, 0.25], ["Zr", "8e", 0.2932, 0, 0], ["Ta", "4c", 0, 0.8004, 0.25], ["N", "4a", 0, 0, 0], ["N", "4c", 0, 0.5115, 0.25]], "relaxed_in": "r²SCAN", "starting_structure": "a calculated one from the Alexandria database"}, "values": {"band_gap_eV": 0.0, "band_gap_with_spin_orbit_eV": 0.0}, "ground_state": {"method": "r²SCAN", "program": "our DFT code", "energy_above_hull_meV_per_atom": 83, "band_gap_eV": 0.0, "band_gap_with_spin_orbit_eV": 0.0, "magnetic_order": "none"}, "repeats": [{"of": "relaxation and ground state", "report": ["VASP relaxed Zr₃TaN₂ again in r²SCAN, from our DFT code's structure but with its own starting spins, with VASP's own PAW files and energies of the elements. Our DFT code's values are in brackets.", "It has space group Cmcm, with a = 7.677 Å (7.669 Å), b = 7.390 Å (7.399 Å), c = 6.493 Å (6.491 Å), and no atom shifted by more than 0.004 Å within the cell.", "Formation energy: −1.261 eV per atom (−1.260).", "Volume: 15.35 Å³ per atom (15.35).", "Gap in HSE06: 0.00 eV (0.00).", "Gap in r²SCAN: 0.00 eV (0.00)."], "run_times": {"this_calculation": ["The learned potential PET-OMat, finite-difference Hessian to precondition DFT's relaxation, 2 runs (12 atoms): 8 to 12 s each on 4 vCPUs (Intel Xeon).", "Our DFT code, HSE06 single point with band energies (12 atoms, 3×3×3 k-mesh, bands at 3 k-points): 44 s on 16 vCPUs (AMD EPYC)."]}}, {"of": "HSE06 with spin–orbit coupling", "report": ["HSE06 with spin–orbit coupling couldn't be repeated in VASP, which repeats only a gap that is there both with the coupling and without it."]}], "notes_on_the_results": {"notes": ["When HSE06 is made self-consistent with spin–orbit coupling, there is still no gap."]}, "run_times": {"this_property": ["Our DFT code, HSE06 single point with band energies (12 atoms, 108 k-points, bands at 7 k-points): 2.5 min on 16 vCPUs (Intel Xeon 6975P-C).", "Our DFT code, HSE06 single point (12 atoms, 108 k-points): 39 s on 16 vCPUs (AMD EPYC).", "Our DFT code, r²SCAN+SOC single point with band energies (12 atoms, 150 k-points, with a search for the band edges over many further k-points): 16 s on 16 vCPUs (AMD EPYC).", "Our DFT code, HSE06+SOC single point with band energies (12 atoms, 108 k-points, bands at 2 k-points): 7.2 min on 32 vCPUs (AMD EPYC).", "Together these used 4.7 vCPU-hours."]}}